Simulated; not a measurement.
{"formula": "BaRhIrO6", "space_group": "P312", "property": "lattice thermal conductivity", "of": {"temperature_K": 600}, "method": {"name": "the phonons' Boltzmann equation with three-phonon, four-phonon and isotope scattering but none by electrons, and wave-like tunnelling between branches, on forces from r²SCAN", "program": "The DFT code, phono3py 4.13 and FourPhonon 1.3, with our own scripts for the force constants", "known_error": "In our test on six metals, against the lattice's part in published calculations that have the electrons' scattering, three came within 15% and three were about 2 to 4 times too high, and four carbides and nitrides that we checked for their high values were 4 to 9 times too high."}, "notes": ["Rh and Ir are ordered here on sites with like surroundings, over which a real sample may mix them at random. The conductivity is the ordered model's. Scattering by disorder is left out, so the disordered alloy's may be several times lower, above all where it mixes unlike masses.", "The conductivity is a mean over directions, for the perfect lattice as it is at 0 K, whether or not that survives to this temperature.", "The force constants were fitted to the forces in 158 randomly displaced supercells, without the long-range forces of Born charges, which need a gap.", "In r²SCAN the crystal has no gap, or one of under 0.1 eV. Heat that electrons carry, which is most of a good metal's, is left out, and so is their scattering of phonons. In our test, InAs, InSb and black phosphorus, whose calculated gaps are under 0.1 eV, came within 13% of their measured conductivities. Cu, TiC and θ-TaN came within 15% of the lattice's part in published calculations that have that scattering, but W was 4 times as high. Al was about 2 to 3.5 times as high as published even without it. TiN, HfN, TaC and NbC, which were checked for their high values, were 4 to 9 times as high as published lattice parts.", "The strongest bonds set the cubic forces' share, which says little of a loosely held atom.", "The carriers' medians are weighted by the heat that each mode carries, and that of the free path needn't be the product of the other two. These medians follow whichever modes still carry the heat, so more scattering can raise them.", "The carriers' speed along a direction is only its part that way, and the figures that name no direction are of the mean.", "Branches are counted from the lowest at each wavevector.", "The phonons' mesh has 1,089 wavevectors, and a listed mode's share of the heat is that of all its equivalent wavevectors together. The modes nearest Γ also stand for the longer waves that the mesh misses, so their shares, and those of the lowest frequencies, depend on the mesh. The four-phonon rates are sampled at random, so the lifetime and share of a mode that is scattered mostly that way can be far off.", "Tunnelling between branches is in the conductivity, and is left out of the shares of the heat and of the medians.", "The heat capacity and the diffusivity too are the vibrations' alone.", "The supercells' electrons are smeared by 0.2 eV, which weakens any anomaly that comes from the Fermi surface.", "Wavevectors q are in the reciprocal axes of the conventional cell.", "The values leave out spin–orbit coupling."], "caution": "Some of these results are doubtful; see the notes after them.", "values": {"conductivity_W_per_m_K": 2.2, "conductivity_by_axis_W_per_m_K": {"a": 2.7, "b": 2.7, "c": 1.1}, "isotopically_pure_conductivity_W_per_m_K": 2.2, "conductivity_in_100_nm_grains_W_per_m_K": 2.0, "conductivity_by_axis_within_one_100_nm_grain_W_per_m_K": {"a": 2.5, "b": 2.5, "c": 0.94}, "frequency_below_which_heat_is_carried_in_100_nm_grains_cm-1": {"50%": 65, "90%": 269}, "percent_of_heat_by_the_lowest_three_branches_in_100_nm_grains": 55, "lattice_thermal_diffusivity_mm2_per_s": 0.85, "isochoric_heat_capacity_MJ_per_m3_K": 2.58, "heat_carriers": {"median_free_path_nm": 5.1, "median_speed_km_per_s": 2.3, "median_lifetime_ps": 2.5, "percent_of_heat_capacity_that_carries_half_the_heat": 4.0}, "heat_carriers_along_the_best_direction": {"median_speed_km_per_s": 1.9, "median_lifetime_ps": 2.1, "percent_of_heat_capacity_that_carries_half_the_heat": 2.6}, "heat_carriers_along_the_worst_direction": {"median_speed_km_per_s": 1.5, "median_lifetime_ps": 5.7, "percent_of_heat_capacity_that_carries_half_the_heat": 0.52}, "frequency_below_which_heat_is_carried_cm-1": {"50%": 58, "90%": 258}, "percent_of_heat_by_frequency_cm-1": {"0 to 50": 40, "50 to 100": 23, "100 to 150": 13, "150 to 200": 9, "200 to 250": 4, "250 to 300": 3, "300 to 350": 3, "over 350": 5}, "percent_of_heat_by_branch": {"1": 20, "2": 21, "3": 18, "4": 3, "5": 1, "6": 12, "7 to 27": 25}, "modes_that_carry_the_most_heat": [{"branch": 3, "at": "q = (1/11, 0, 0)", "equivalent_wavevectors": 6, "frequency_cm-1": 37, "speed_km_per_s": 5.2, "lifetime_ps": 12, "percent_of_heat": 5.4}, {"branch": 3, "at": "q = (1/11, 0, 1/9)", "equivalent_wavevectors": 12, "frequency_cm-1": 42, "speed_km_per_s": 4.8, "lifetime_ps": 6.2, "percent_of_heat": 4.0}, {"branch": 2, "at": "q = (1/11, 0, 1/9)", "equivalent_wavevectors": 12, "frequency_cm-1": 23, "speed_km_per_s": 2.3, "lifetime_ps": 19, "percent_of_heat": 2.9}, {"branch": 3, "at": "q = (0, 0, 1/9)", "equivalent_wavevectors": 2, "frequency_cm-1": 24, "speed_km_per_s": 3.5, "lifetime_ps": 32, "percent_of_heat": 2.3}, {"branch": 1, "at": "q = (1/11, 0, 1/9)", "equivalent_wavevectors": 12, "frequency_cm-1": 20, "speed_km_per_s": 2.7, "lifetime_ps": 6.8, "percent_of_heat": 1.4}, {"branch": 3, "at": "q = (1/11, 0, 2/9)", "equivalent_wavevectors": 12, "frequency_cm-1": 53, "speed_km_per_s": 3.5, "lifetime_ps": 4.4, "percent_of_heat": 1.2}, {"branch": 2, "at": "q = (1/11, 1/11, 0)", "equivalent_wavevectors": 6, "frequency_cm-1": 27, "speed_km_per_s": 2.4, "lifetime_ps": 14, "percent_of_heat": 1.0}, {"branch": 2, "at": "q = (1/11, 0, 2/9)", "equivalent_wavevectors": 12, "frequency_cm-1": 37, "speed_km_per_s": 2.2, "lifetime_ps": 8.2, "percent_of_heat": 0.9}], "heat_capacity_weighted_anharmonic_linewidth_percent_of_frequency": 4.0, "cubic_forces_at_classical_thermal_displacements_percent_of_harmonic": 23, "four_phonon_percent_of_heat_carrying_phonons_scattering": 16, "tunnelling_percent_of_conductivity": 15}, "structure": {"cell": {"a": 5.274, "c": 5.566}, "sites": [["Ba", "1a", 0, 0, 0], ["Rh", "1d", "1/3", "2/3", 0.5], ["Ir", "1f", "2/3", "1/3", 0.5], ["O", "6l", 0.3977, 0.0048, 0.6935]], "relaxed_in": "r²SCAN", "starting_structure": "a calculated one from the Alexandria database"}, "ground_state": {"method": "r²SCAN", "program": "dft", "energy_above_hull_meV_per_atom": 36, "magnetic_order": "none"}, "notes_on_the_results": {"notes": ["The conductivity would be 19% higher without four-phonon scattering, and 1% lower in the relaxation-time approximation.", "Our own correction for the longest sound waves, which phono3py's mesh samples poorly, gives 6% of the conductivity.", "The grains' walls are taken to scatter every phonon. The conductivity in grains includes 0.33 W/(m K) of tunnelling, which was calculated again with the walls' scattering added to the modes' widths. The values by axis within one grain include tunnelling.", "Tunnelling isn't calculated again for the mean values without four-phonon scattering and with one isotope of each element, but is held at 0.32 W/(m K).", "By the fitted force constants, the lowest optical mode at Γ is 86 cm⁻¹, moving the atoms mostly perpendicular to c, with 74% of its kinetic energy on Ba and 13% on Ir; and the lowest mode of the waves that double the cell, at L, is 22 cm⁻¹, moving the atoms mostly perpendicular to c, with 35% of its kinetic energy on Ba, 29% on Ir, 20% on O and 16% on Rh. Under 40 cm⁻¹ the fit can be off by tens of cm⁻¹, and can hide a weak instability. A mode can be low because its atoms are heavy, so these shares needn't show which atom is held most loosely.", "A separate calculation of its harmonic spectrum, by frozen waves, found no imaginary mode at its own wavevectors.", "The remaining notes are on the crystal's structure and ground state.", "Spin–orbit coupling takes the ground state's density of states at the Fermi level from 0.31 to 0.42 per eV per atom."]}, "run_times": {"this_property": ["Drawing of randomly displaced supercells: 2 s on 4 vCPUs (AMD EPYC).", "r²SCAN single point, 162 runs: from 10 s (27 atoms, 45 k-points) to 53 s (45 atoms, 80 k-points) on 16 vCPUs, summing to 55 min.", "phono3py and FourPhonon, phonon Boltzmann transport with three-phonon scattering and randomly sampled four-phonon processes, after a fit of force constants to given forces (9 atoms, 1,089 three-phonon q-points): 3.9 min on 16 vCPUs (AMD EPYC).", "Together these used 16 vCPU-hours."]}}